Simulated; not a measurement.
{"formula": "MnPd3Ge2", "space_group": "Pnma", "property": "magnetic ground state among collinear orders", "method": {"name": "r²SCAN", "program": "dft", "known_error": "On metals of V to Ni other than oxides and halides in our tests, it told rightly whether a magnet has a net moment or is an antiferromagnet in 82 of 96, made strong magnets' net moments 14% too large on average, and gave moments to 13 of 22 that have no magnetic order. Its competing phases and elements may have used one too. Put on one zero, their energies agreed within 0.13 meV per atom in nine of ten, but about one magnetic run in fifty ended in another state."}, "notes": ["The moments are spins alone, and a site's is that within a sphere whose radius is about 0.4 of its atom's shortest bond.", "A label such as Pd1 counts that element's sites, in the structure's order.", "Moments that are too large can reverse the polarisation's sign, as they do in iron.", "In our tests r²SCAN made most magnetic metals' net moments too large, a few by over half. A weak moment can be several times too large, and even a large one may not be real."], "caution": "Some of these results are doubtful; see the notes after them.", "structure": {"cell": {"a": 6.896, "b": 3.18, "c": 16.473}, "sites": [["Mn", "4c", 0.0117, 0.25, 0.2098], ["Pd", "4c", 0.036, 0.25, 0.9253], ["Pd", "4c", 0.1025, 0.25, 0.4346], ["Pd", "4c", 0.1726, 0.25, 0.6706], ["Ge", "4c", 0.2452, 0.25, 0.0504], ["Ge", "4c", 0.3017, 0.25, 0.8168]], "relaxed_in": "r²SCAN", "starting_structure": "a calculated one from the Materials Project"}, "values": {"magnetic_order": "ferromagnetic", "kind_of_order_is_decided_in_this_method": false, "net_moment_μB_per_formula_unit": 3.97, "magnetisation_T": 0.51, "site_moments_μB": {"Mn": 3.97, "Pd1": 0.04, "Pd2": -0.03, "Pd3": 0.06, "Ge2": -0.08}, "spin_polarisation_at_fermi_level_percent": -25, "list_of_orders": [{"order": "parallel spins", "energy_meV_per_magnetic_atom": 0}, {"order": "spins opposed in none of the Mn–Mn pairs at 3.18 Å, none at 3.69 Å and all at 7.09 Å", "energy_meV_per_magnetic_atom": 4.7}, {"order": "spins opposed in none of the Mn–Mn pairs at 3.18 Å, half at 3.69 Å and all at 7.09 Å", "energy_meV_per_magnetic_atom": 17.5}, {"order": "spins opposed in none of the Mn–Mn pairs at 3.18 Å, half at 3.69 Å and half at 7.09 Å", "energy_meV_per_magnetic_atom": 23}, {"order": "spins opposed in all of the Mn–Mn pairs at 3.18 Å, none at 3.69 Å and half at 7.09 Å", "energy_meV_per_magnetic_atom": 114}]}, "ground_state": {"method": "r²SCAN", "program": "dft", "energy_above_hull_meV_per_atom": 0}, "notes_on_the_results": {"notes": ["By their coarse meshes of k-points, the list's energies can be several meV off.", "The polarisation is averaged over about 0.1 eV, and is negative since it favours the minority spin.", "The magnetic order is undecided, since the lowest states are too close to rank with confidence. One of them has opposed spins and no net moment, and the values are for another.", "This is the lowest state found from 12 collinear starts. The list's distances and energies, per Mn, are from rougher runs with fewer k-points, on the structure relaxed from parallel spins. With the two compared states relaxed and with the full k-points, the best other state lies 3.0 meV per Mn higher. The list leaves out further states, from +23 up."]}}